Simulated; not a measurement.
{"formula": "ScZn2Al", "space_group": "Ama2", "property": "relaxed structure and formation energy", "method": {"name": "r²SCAN", "program": "dft", "known_error": "On alloys and other crystals with few anions or none in our tests, it missed measured formation enthalpies by 0.05 eV per atom and volumes by 1.5% on average. Its competing phases and elements may have used any of our builds. Put on one zero, their energies agreed within 0.13 meV per atom in nine of ten, but about one magnetic run in fifty ended in another state."}, "notes": ["DFT took every step of the relaxation. No distortion of lower symmetry was looked for, except any that an order of spins or orbitals brings, so the crystal may be unstable against one.", "The hull is built from a list of measured and predicted phases of these elements, in the same method. Most of those were relaxed by a learned potential and then loosely by DFT, which in a few left the potential's cell as it was.", "In our tests the cohesive energies of 22 transition metals missed by 0.4 eV per atom on average, and a compound carries its elements' errors in proportion.", "The states at the Fermi level are averaged over about 0.1 eV.", "A label such as Zn1 counts that element's sites, in the structure's order.", "The formation energy is relative to hcp Sc (ferromagnetic in r²SCAN, unlike the real metal; the moments lower that metal by about 40 meV per Sc atom), hcp Zn and fcc Al.", "Our list of phases has no other structure of this formula, so none was compared."], "values": {"formation_energy_eV_per_atom": -0.354, "energy_above_hull_meV_per_atom": 49, "cohesive_energy_eV_per_atom": 3.0, "band_gap_eV": 0.0, "states_at_fermi_level_per_eV_per_atom": 0.4, "unenhanced_sommerfeld_coefficient_mJ_per_K2_per_mol_of_atoms": 0.94, "density_g_per_cm3": 5.14, "volume_Å3_per_atom": 16.38, "magnetic_order": "none", "dimensions_of_bonding": 3, "is_polar": true, "nearest_neighbours_Å": {"Zn–Al": 2.75, "Zn–Zn": 2.75, "Sc–Zn": 2.81}, "neighbours": {"Sc": "8 Zn at 2.81 to 2.96 Å and 4 Al (2 at 2.84, 1 at 2.90 and 1 at 2.92 Å) [anticuboctahedron]", "Zn1": "4 Zn (2 at 2.75, 1 at 2.83 and 1 at 2.98 Å), 4 Al (2 at 2.75, 1 at 2.85 and 1 at 2.96 Å) and 4 Sc (2 at 2.81, 1 at 2.92 and 1 at 2.96 Å) [anticuboctahedron]", "Zn2": "6 Zn at 2.75 to 2.98 Å, 2 Al at 2.75 and 3.12 Å and 4 Sc (2 at 2.83, 1 at 2.89 and 1 at 2.92 Å) [anticuboctahedron]", "Al": "6 Zn at 2.75 to 3.12 Å, 2 Al at 2.77 Å and 4 Sc (2 at 2.84, 1 at 2.90 and 1 at 2.92 Å) [anticuboctahedron]"}, "shortest_distances_of_other_pairs_Å": {"Sc–Sc": 3.94}, "lowest_mixture_of_other_formulas": [{"formula": "ScZn3", "space_group": "Pnma", "share_of_atoms": 0.6, "formation_energy_eV_per_atom": -0.359, "structure_is_by_analogy": true}, {"formula": "Sc2ZnAl5", "space_group": "Pbam", "share_of_atoms": 0.4, "formation_energy_eV_per_atom": -0.47, "structure_is_by_analogy": true}], "energy_above_that_mixture_meV_per_atom": 49}, "structure": {"cell": {"a": 4.448, "b": 10.031, "c": 5.874}, "sites": [["Sc", "4b", 0.25, 0.1623, 0], ["Zn", "4b", 0.25, 0.166, 0.4968], ["Zn", "4b", 0.25, 0.4188, 0.7636], ["Al", "4b", 0.25, 0.4175, 0.2318]], "relaxed_in": "r²SCAN", "before_relaxation": {"source": "a calculated one from the Open Quantum Materials Database", "space_group": "Ama2", "cell": {"a": 4.499, "b": 10.141, "c": 5.85}, "sites": [["Sc", "4b", 0.25, 0.1668, 0], ["Zn", "4b", 0.25, 0.1639, 0.4988], ["Zn", "4b", 0.25, 0.4191, 0.756], ["Al", "4b", 0.25, 0.4194, 0.2386]]}}, "notes_on_the_results": {"notes": ["No lower state came from starting with parallel or opposed spins."]}, "run_times": {"relaxation_and_ground_state": ["The learned potential PET-MAD, first guess at the structure, which DFT may not use (8 atoms): 16 s on 4 vCPUs (AMD EPYC).", "r²SCAN single point, 17 runs (8 atoms): from 10 s (72 k-points, spin-polarised) to 49 s (756 k-points) on 4 vCPUs (Intel Xeon), summing to 6.5 min.", "r²SCAN single point, 8 runs (16 atoms, spin-polarised, light settings): from 5 s (126 k-points) to 25 s (128 k-points) on 16 vCPUs, summing to 1.8 min.", "r²SCAN relaxation, 4 runs (8 atoms): from 7 s (300 k-points, 7 steps) to 27 s (756 k-points, 6 steps) on 16 vCPUs, summing to 66 s.", "r²SCAN relaxation (8 atoms, 120 k-points, 4 steps): 11 s on 4 vCPUs (Intel Xeon).", "r²SCAN single point with band energies (8 atoms, 336 k-points, bands at 266 k-points): 17 s on 16 vCPUs (Intel Xeon).", "Together these used 79 vCPU-minutes."]}}